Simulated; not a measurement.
{"formula": "Ra3MnSn2O9", "space_group": "P-3m1", "property": "magnetic ground state among collinear orders", "method": {"name": "r²SCAN+U (U = 1.7 eV on Mn)", "program": "dft", "known_error": "On oxides and halides with a U in our tests, it told rightly whether a magnet has a net moment or is an antiferromagnet in 158 of 184, missed measured ordered moments by 0.3 μB on average, and gave an order to 10 of 11 that really have none."}, "notes": ["The moments are spins alone, and a site's is that within a sphere whose radius is about 0.4 of its atom's shortest bond.", "The values with spin–orbit coupling rest on a further run, with no atom moved and the spins started along c. All the others leave it out.", "Nearly all the compounds of Ra from which the hull is built are copies of like elements' compounds, so a missing competing phase is likelier than usual.", "In our tests on oxides, the gap in r²SCAN with a U missed measured ones by 0.5 eV on average, and was about as often too wide as too narrow.", "The nearest spins form triangles, whose three spins can't all be opposed. So a non-collinear order, which this search leaves out, may be lower."], "caution": "Some of these results are doubtful; see the notes after them.", "structure": {"cell": {"a": 5.817, "c": 7.121}, "sites": [["Ra", "1a", 0, 0, 0], ["Ra", "2d", "1/3", "2/3", 0.3369], ["Mn", "1b", 0, 0, 0.5], ["Sn", "2d", "1/3", "2/3", 0.8279], ["O", "3e", 0.5, 0, 0], ["O", "6i", 0.1608, 0.8392, 0.6603]], "relaxed_in": "r²SCAN+U (U = 1.7 eV on Mn)", "starting_structure": "a guess, made by putting other elements into a structure that a learned potential had relaxed, and scaling its cell"}, "values": {"magnetic_order": "antiferromagnetic", "kind_of_order_is_decided_in_this_method": false, "net_moment_μB_per_formula_unit": 0.0, "site_moments_μB": {"Mn": [2.77, -2.77]}, "with_spin_orbit": {"sizes_of_spin_moments_μB": {"Mn": 2.76}}, "without_it_on_the_same_k_points": {"sizes_of_spin_moments_μB": {"Mn": 2.77}}, "list_of_orders": [{"order": "the ground state's order (spins opposed in 2/3 of the Mn–Mn pairs at 5.82 Å and none at 7.12 Å)", "energy_meV_per_magnetic_atom": -0.9}, {"order": "spins opposed in 2/3 of the Mn–Mn pairs at 5.82 Å and all at 7.12 Å", "energy_meV_per_magnetic_atom": -0.2}, {"order": "parallel spins", "energy_meV_per_magnetic_atom": 0}, {"order": "spins opposed in none of the Mn–Mn pairs at 5.82 Å and all at 7.12 Å", "energy_meV_per_magnetic_atom": 0.4}]}, "ground_state": {"method": "r²SCAN+U", "program": "dft", "energy_above_hull_meV_per_atom": 86}, "notes_on_the_results": {"notes": ["By their coarse meshes of k-points, the list's energies can be several meV off.", "The magnetic order is undecided, since the lowest states are too close to rank with confidence. One of them has a net moment of 3.0 μB per formula unit, and the values are for another. Spins are opposed in 2/3 of the Mn–Mn pairs at 5.82 Å and in none at 7.12 Å. The spins form alternating (100) layers, 5.0 Å apart.", "This is the lowest state found from five collinear starts. The list's distances and energies, per Mn, are from rougher runs with fewer k-points, on the structure relaxed from parallel spins. With the full k-points, and relaxed only where that promised a gain, this state lies 0.8 meV per Mn below parallel spins. Relaxing this order promised next to no gain, so its structure is the one to which the parallel start relaxed. The gap depends on the order: in r²SCAN+U and on the same k-points, another state, with a net moment of 3.0 μB per formula unit, has a gap that is 0.25 eV narrower. In the rougher runs, an opposed order at −0.2 meV per Mn has a gap in r²SCAN+U that is 0.42 eV wider than parallel spins'. The list leaves out the state without moments, which lies at +3059."]}}